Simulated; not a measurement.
{"formula": "Sc6Ir5Au", "space_group": "Cmmm", "property": "plasma frequency and Fermi velocity", "method": {"name": "r²SCAN", "program": "The DFT code and BoltzTraP2 26.3.1", "known_error": "In our tests on 28 metals, its plasma frequencies missed the measured ones by 13% in the median and were mostly too high, most of all in the magnets Fe and FeSn, at 1.7 and 2.6 times the measured."}, "notes": ["BoltzTraP2 interpolated the bands from 1197 irreducible k-points. The sums over the Fermi surface are at 300 K, without spin–orbit coupling. The plasma frequency is Drude's, unscreened. All electrons are taken to have one mean free path λ, which isn't calculated. Correlations that make electrons heavier are left out.", "These are the figures of the magnetic order that is given, and can change much with that order."], "caution": "The crystal's structure or ground state is in some doubt; see the notes after the results.", "structure": {"cell": {"a": 4.619, "b": 13.857, "c": 6.385}, "sites": [["Sc", "4k", 0, 0, 0.2449], ["Sc", "8n", 0, 0.3306, 0.2486], ["Ir", "2b", 0.5, 0, 0], ["Ir", "4i", 0, 0.1662, 0], ["Ir", "4j", 0, 0.1666, 0.5], ["Au", "2c", 0.5, 0, 0.5]], "relaxed_in": "r²SCAN", "starting_structure": "a calculated one from the Alexandria database"}, "values": {"plasma_frequency_eV": 4.72, "rms_fermi_velocity_1e5_m_per_s": 6.23, "resistivity_times_mean_free_path_1e-16_ohm_m2": 14.5, "lowest_plasma_frequency_eV": 3.33, "highest_plasma_frequency_eV": 5.33, "resistivity_times_mean_free_path_along_best_axis_1e-16_ohm_m2": 11.7, "resistivity_times_mean_free_path_along_worst_axis_1e-16_ohm_m2": 25.1, "spin_polarisation_of_current_percent": 27}, "ground_state": {"method": "r²SCAN", "program": "dft", "energy_above_hull_meV_per_atom": 35, "magnetic_order": "ferromagnetic", "kind_of_order_is_decided_in_this_method": false}, "notes_on_the_results": {"notes": ["The plasma frequency is 5.33 eV along a, 5.23 along b and 3.33 along c, with a root mean square of 4.72.", "The resistivity times λ is 11.7 × 10⁻¹⁶ Ω m² along a, 12.3 along b and 25.1 along c, with a harmonic mean of 14.5.", "The mean plasma frequency is 3.76 eV for the majority spin and 2.85 eV for the minority spin, which add in squares. In these sums the two spins have 0.20 and 0.17 states per eV and atom, with root-mean-square velocities of 6.76 and 5.53 × 10⁵ m/s. With one relaxation time, the current's spin polarisation is 27%, in favour of the majority spin.", "The remaining notes are on the crystal's structure and ground state.", "The magnetic order is undecided, since the lowest states are too close to rank with confidence. DFT often gives a metal weak moments that the real one lacks, so this one's may not be real."]}, "run_times": {"this_property": ["r²SCAN single point with band energies, 9 runs (12 atoms, 432 k-points, spin-polarised): from 19 s (bands at 80 k-points) to 70 s (bands at 320 k-points) on 16 vCPUs, summing to 7.8 min.", "BoltzTraP2, band interpolation and Boltzmann transport, 4 runs (12 atoms): from 9 s (16 bands, 80 irreducible k-points) to 17 s (17 bands, 1,197 irreducible k-points) on 4 vCPUs (AMD EPYC), summing to 48 s.", "Together these used 2.1 vCPU-hours."]}}